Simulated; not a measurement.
{"formula": "FeCuZn", "space_group": "I4mm", "property": "electric field gradients and quadrupole couplings", "method": {"name": "r²SCAN", "program": "dft", "known_error": "In our tests on 74 crystals, none a known magnet or with a U, 83 quadrupole couplings lay typically 10% from the measured ones, but small ones can be far off, and in four salts with nearly degenerate d orbitals Fe's Mössbauer splittings were mostly 1.6 to 3 times too large."}, "notes": ["The gradients are for atoms at rest. Vzz is the tensor's principal value of largest size. A coupling is the size of eQVzz/h, for the isotope's tabulated quadrupole moment Q (Stone, IAEA, INDC(NDS)-0833, 2021).", "The gradients are those of the magnetic state, whose order, uneven filling of the orbitals or slight distortion can give a site a gradient or an asymmetry that the structure's symmetry forbids. Where it makes a site's atoms differ, the largest is given. An NQR line leaves out the hyperfine field of that order, which would split it.", "The remaining notes are on the crystal's structure and ground state.", "r²SCAN puts the magnetic metals Cr, Fe and Co too low in energy beside many of their compounds, so one that has been made can seem unstable, most of all where that element is among its competing phases.", "r²SCAN can give a metal moments that are too large, or that the real one lacks, and can choose the wrong order."], "caution": "Some of these results are doubtful; see the notes after them.", "structure": {"cell": {"a": 2.589, "c": 11.003}, "sites": [["Fe", "2a", 0, 0, 0], ["Cu", "2a", 0, 0, 0.3363], ["Zn", "2a", 0, 0, 0.6709]], "relaxed_in": "r²SCAN", "starting_structure": "a calculated one from the Alexandria database"}, "values": {"sites": {"Fe": {"Vzz_1e21_V_per_m2": 6.06, "asymmetry": 0.0}, "Cu": {"Vzz_1e21_V_per_m2": 0.39, "asymmetry": 0.0, "Vzz_axis": "along c", "isotope": "63Cu", "quadrupole_coupling_size_MHz": 2.05, "highest_NQR_line_MHz": 1.03}, "Zn": {"Vzz_1e21_V_per_m2": -1.81, "asymmetry": 0.0, "isotope": "67Zn", "quadrupole_coupling_size_MHz": 5.34, "highest_NQR_line_MHz": 1.6}}}, "ground_state": {"method": "r²SCAN", "program": "dft", "energy_above_hull_meV_per_atom": 91, "magnetic_order": "ferromagnetic"}, "notes_on_the_results": {"notes": ["By Löwdin's projections, Cu's d orbitals hold 9.78 electrons, and dxy + dx²−y² − (dxz + dyz)/2 − dz² is +0.01, with z along the axis of Vzz. These counts move charge from anions to cations, so they compare only between sites with like neighbours, and to about 0.03 electron. A positive imbalance makes Vzz more positive, but uneven p orbitals, which aren't counted, often outweigh it.", "At Fe and Zn, a coarser mesh of k-points may change the gradient by up to a quarter, or by 0.04 × 10²¹ V/m² where it is small."]}, "run_times": {"this_property": ["r²SCAN single point with electric field gradients, 2 runs (3 atoms, spin-polarised): 2.2 min (30,375 k-points) and 2.4 min (11,979 k-points) on 16 vCPUs (Intel Xeon).", "r²SCAN single point (3 atoms, 6,400 k-points, spin-polarised): 3.0 min on 4 vCPUs (Intel Xeon).", "Together these used 85 vCPU-minutes."]}}